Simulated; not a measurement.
{"formula": "YZnPO", "space_group": "R-3m", "property": "Seebeck coefficient against doping and temperature", "of": {"carriers": "holes"}, "method": {"name": "Boltzmann equation at a constant relaxation time, on HSE06's bands with spin–orbit coupling, as our own script fitted them to its levels and r²SCAN's", "program": "The DFT code and BoltzTraP2 26.3.1", "known_error": "In our only tests with gaps over 1 eV in r²SCAN, on three oxides and TiCoSb, whose gaps reach 2.2 eV, it fell short of all 14 measured coefficients, typically by a third. Our checks add no k-points between the lines that a note describes, so a value can occasionally be off by several times what they show, above all where many bands cross near an edge, as in a supercell."}, "notes": ["Each mass is that of one parabolic band with as many holes and the same conductivity or Seebeck coefficient.", "While one sign of carrier conducts, the coefficient depends on how the relaxation time changes with energy, and not on its length. The second set of values has scattering in proportion to the density of states, which in doped crystals missed measurements by more, nearly always falling short, and sometimes had the wrong sign.", "The highest power factor is sought among the dopings of 10¹⁷ to 10²¹ per cm³ that give the coefficient the carriers' own sign, and leave the Fermi level within 0.5 eV of the gap.", "Doping only moves the Fermi level in the static crystal's bands, which is crude at 10²¹ per cm³. Phonon drag and polarons are left out, and whether the crystal can be so doped or so heated isn't calculated.", "The remaining notes are on the crystal's structure and ground state.", "The gap in r²SCAN is typically 20 to 30% too narrow, by our tests."], "caution": "Some of these results are doubtful; see the notes after them.", "values": {"net_doping_per_cm3": [1e+18, 1e+19, 1e+20, 1e+21], "seebeck_coefficient_microvolt_per_K": {"300 K": [511, 318, 147, 22], "600 K": [600, 403, 209, 45], "900 K": [641, 442, 246, 66]}, "seebeck_coefficient_with_scattering_by_density_of_states_microvolt_per_K": {"300 K": [419, 234, 113, 16], "600 K": [554, 359, 184, 35], "900 K": [612, 415, 225, 52]}, "seebeck_coefficient_by_axis_microvolt_per_K": {"a": {"300 K": [512, 320, 148, 22], "600 K": [602, 404, 210, 45], "900 K": [641, 443, 246, 67]}, "c": {"300 K": [459, 265, 94, null], "600 K": [544, 347, 159, null], "900 K": [591, 394, 201, null]}}, "conductivity_over_relaxation_time_1e18_per_ohm_m_s": {"300 K": [0.05, 0.5, 4.8, 43], "600 K": [0.048, 0.48, 4.8, 42], "900 K": [0.047, 0.47, 4.6, 42]}, "conductivity_over_relaxation_time_by_axis_1e18_per_ohm_m_s": {"a": {"300 K": [0.073, 0.72, 7.1, 64], "600 K": [0.071, 0.71, 7.0, 63], "900 K": [0.069, 0.69, 6.9, 62]}, "c": {"300 K": [0.0045, 0.043, 0.3, null], "600 K": [0.0028, 0.027, 0.23, null], "900 K": [0.0021, 0.021, 0.19, null]}}, "undoped_seebeck_coefficient_microvolt_per_K": {"900 K": 36}, "undoped_seebeck_coefficient_with_scattering_by_density_of_states_microvolt_per_K": {"900 K": 607}, "undoped_seebeck_coefficient_by_axis_microvolt_per_K": {"a": {"900 K": 194}, "c": {"900 K": -1203}}, "undoped_conductivity_over_relaxation_time_1e18_per_ohm_m_s": {"900 K": 4.1e-05}, "undoped_conductivity_over_relaxation_time_by_axis_1e18_per_ohm_m_s": {"a": {"900 K": 5.5e-05}, "c": {"900 K": 1.4e-05}}, "undoped_carriers_of_each_sign_per_cm3": {"900 K": 470000000000000.0}, "fermi_level_below_the_valence_band_top_eV": {"300 K": [-0.08, -0.02, 0.07, 0.34], "600 K": [-0.22, -0.1, 0.03, 0.34], "900 K": [-0.39, -0.21, -0.01, 0.34]}, "conductivity_mass_in_electron_masses": {"300 K": [0.56, 0.57, 0.58, 0.66], "600 K": [0.59, 0.59, 0.59, 0.66], "900 K": [0.6, 0.6, 0.61, 0.68]}, "seebeck_mass_in_electron_masses": {"300 K": [1.1, 1.2, 1.3, 0.73], "600 K": [1.1, 1.1, 1.1, 0.75], "900 K": [1.0, 1.0, 1.0, 0.76]}, "highest_power_factor_over_relaxation_time_1e10_W_per_m_K2_s": {"300 K": 10, "600 K": 22, "900 K": 33}, "doping_at_that_power_factor_per_cm3": {"300 K": 1e+20, "600 K": 2e+20, "900 K": 3e+20}, "seebeck_coefficient_at_that_power_factor_microvolt_per_K": {"300 K": 139, "600 K": 163, "900 K": 169}, "gap_of_these_bands_eV": 2.02}, "structure": {"cell": {"a": 3.875, "c": 30.299}, "sites": [["Y", "6c", 0, 0, 0.1203], ["Zn", "6c", 0, 0, 0.3037], ["P", "6c", 0, 0, 0.3877], ["O", "6c", 0, 0, 0.1945]], "relaxed_in": "r²SCAN", "starting_structure": "a calculated one from the Materials Project"}, "ground_state": {"method": "r²SCAN", "program": "dft", "energy_above_hull_meV_per_atom": 0, "magnetic_order": "none"}, "notes_on_the_results": {"notes": ["The bands are r²SCAN's, corrected by a fit to HSE06's own levels at 48 k-points. Near the edges the fit misses a point that is left out of it by about 3 meV, on average.", "The bands have a gap of 2.02 eV, against a gap of 1.56 eV in r²SCAN with spin–orbit coupling.", "Within 0.3 eV of their top, the valence bands have maxima at the zone-boundary point k = (0, 0, 1.5) (one valley) and at the zone-boundary point k = (0, 0, 1.5) (one valley, 0.04 eV lower). Here k is in the reciprocal axes of the conventional cell. Valleys with a barrier of under 15 meV between them count as one. Where two bands cross, the interpolation can make the crossing look like a valley.", "The sums count the calculated bands' states within 1.2 eV of the band edges, with BoltzTraP2's limit on the Fermi function's argument (fd._FD_XMAX) set to 60. For the second set, our script finds the mean squared velocity at each energy in bins of 0.005 meV, on up to eight randomly shifted k-meshes.", "BoltzTraP2 interpolated the bands from 530 k-points that symmetry leaves distinct, and misses further points near the edges by about 1 meV. The crystal's lattice planes lie up to 10.1 Å apart, so each k-point near a band edge was put on a line of 12 across the zone, at right angles to those planes. As a check, the sums were repeated with lines of half as many, and with a Fourier series that is smoother from one line to the next, each time with other random shifts. That changes the given tables of Seebeck coefficients and conductivities by 1% or less, with a coefficient's size taken as at least 86 μV/K and at most 500. The values along an axis are null wherever it conducts under 2% as well as the best, since the fit's errors of a few meV can exceed the bands' own dispersion along it.", "The undoped values hang on the gap, and the coefficient above all on the assumption that electrons and holes have the same relaxation time. At 900 K they hold only for a perfect crystal, since a real one's defects can outnumber so few carriers. At 300 and 600 K so few carriers cross the gap that they aren't given.", "The values without an axis are for grains of all orientations side by side. It can conduct under 5% as well along c as it does at best, so the coefficient there is of little use.", "The remaining notes are on the crystal's structure and ground state.", "Learned potentials relaxed some other structures of this formula and put them higher, and DFT didn't calculate them, so one may still be lower."]}, "run_times": {"this_property": ["r²SCAN+SOC single point with band energies, 6 runs (8 atoms, 100 k-points): from 11 s (bands at 77 k-points) to 21 s (bands at 163 k-points) on 16 vCPUs, summing to 87 s.", "r²SCAN+SOC single point with band energies, 2 runs (8 atoms, 100 k-points): 13 s (bands at 8 k-points) and 15 s (bands at 4 k-points) on 4 vCPUs (AMD EPYC).", "Gaussian-process model of a hybrid's correction to the bands, 3 runs: 1 s each on 4 vCPUs (AMD EPYC), summing to 3 s.", "HSE06+SOC single point with band energies, 2 runs (8 atoms, 49 k-points, light settings): 47 s (bands at 22 k-points) and 55 s (bands at 18 k-points) on 16 vCPUs (AMD EPYC).", "BoltzTraP2, band interpolation and Boltzmann transport, 3 runs (8 atoms, 8 bands): from 16 s to 22 s (both of those: 530 irreducible k-points) on 4 vCPUs (AMD EPYC), summing to 58 s.", "BoltzTraP2, band interpolation and search for valleys (8 atoms, 8 bands, 255 irreducible k-points): 6 s on 4 vCPUs (AMD EPYC).", "Together these used 57 vCPU-minutes."]}}